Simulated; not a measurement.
{"step": "Ti(N(CH3)2)3(Cp)* → Ti(cyclo[CCHCHCHCH])(N(CH3)2)3* + H*", "abbreviations": {"Cp": "cyclopentadienyl, C5H5"}, "face": "C54-TiSi₂(131)", "about": "Part of a network of reactions for the thermal atomic layer deposition of TiSi2 on itself. The slab was cut from the crystal at rev-vdW-DF2's lattice (a = 4.805, b = 8.267, c = 8.541 Å), and is 7.5 Å thick, with its lowest 50% of atoms held and Si and Ti outermost. In rev-vdW-DF2 its surface energy is 10% above that of the lowest face that was tried, (111), at chemical potentials midway between those of the film's equilibria with its two neighbouring solids. In rev-vdW-DF2's tests of this slab with Cl, CO and an adatom, a finer k-mesh than the energies' moved an energy of adsorption by up to 0.01 eV (0.8%), a wider cell (where the site was the same) by 0.008 eV (0.5%), and more held layers by 0.01 eV (0.7%), where the percentages are of those energies' mean size. By rev-vdW-DF2's static energies this ending would take up more Si even at the film's Si-poor limit, so a lone fragment here binds to a face that would probably be partly covered. The film is taken to be this form of the crystal, though it may grow in another, or be amorphous.", "method": "Plane-wave PAW DFT in our DFT code. rev-vdW-DF2 made the structures and vibrations, from starts that learned potentials proposed, and r²SCAN+rVV10, optB88-vdW and RPBE are single points on those structures. optB88-vdW is close kin to rev-vdW-DF2, so their agreement shows little, and RPBE has no dispersion, so it binds large fragments too weakly. A star marks what is adsorbed. Each fragment is alone in its cell on a clean face, where a film that grows is crowded and rough. Energies are electronic, with no zero-point energy unless they say so. The slab is Ti40Si80, with its lowest 60 atoms held, in a cell of 1.84 nm² by 27.5 Å, with a dipole correction. Its k-mesh is 2×2 shifted for structures and 3×3 for energies, which are extrapolated from a Gaussian smearing of 0.2 eV. Each energy had a search for lower electronic states. rev-vdW-DF2's also tested for a magnet, and the other methods have spin only where it found one. Wavenumbers are with the slab held still, so by the reduced mass the stretch of a bond to one of its atoms is too low, by up to about half where that atom is much the lighter. Reactants and products are each at their lowest found, and apart, from runs that aren't among those timed here. For a metal complex that any cycle doses, a whole silane, H2, O2, O3 and N2O, that is only among the forms in which it lands from the gas. Free molecules and solids were relaxed in rev-vdW-DF2 too, in cells and meshes of their own, and each method has one cutoff for them and the slab. Atoms count as bonded within 1.22 times the sum of their covalent radii plus 0.1 Å, and hollows of different stacking aren't told apart.", "search": "The learned potential PET-MAD began 18 scans and 40 guesses with the bonds half made, and refined the lowest, which it also tried at 24 other places. Another learned potential climbed from 32 copies of the lowest tops. DFT tried 3 of the lowest paths, and a lower one may exist. Moves between sites and conformers are taken to be faster than the step. One calculator jumped between all these structures, which is the likely cause of any warning on its trajectory's energy.", "known_errors": ["Against 15 barriers of small molecules on Ru, Rh, Ir and NiAl, derived from measurements (three are those of functionals that match molecular beams, one of them RPBE), the mean absolute error was 0.41 eV (46% of the mean size) in rev-vdW-DF2, 0.50 (55%) in r²SCAN+rVV10, 0.35 (39%) in optB88-vdW and 0.16 (18%) in RPBE. On average rev-vdW-DF2 put the 7 from the gas 0.56 eV (77%) too low, the 5 splittings on the surface 0.29 eV (31%) too low and the 3 recombinations 0.28 eV (22%) too high. In rev-vdW-DF2, 29 differences between them of over 0.2 eV (0.87 on average) were 58% off, and 86% had the right sign. So rev-vdW-DF2 missed our pass mark (0.2 eV and 25%, with differences under 50% off and 85% right in sign). RPBE met it. Trends between faces are barely tested. No measured case had a halogen, a precursor or a large ligand, or was on Mo or a silicide.", "In all 26 whole reactions that were checked against tabulated enthalpies (of metal halides, carbonyls and RuO₄), all four methods put the way from the gaseous precursor to the film too far uphill, by a mean 1.6 to 1.9 eV a molecule (47% to 57% of the mean size). Their spread doesn't show this error, and how it's shared among the steps is unknown.", "A random 162 steps were searched again on PET-MAD alone, about three times as hard and from another seed. In rev-vdW-DF2 its top was over 0.1 eV lower (about 14% of a typical barrier) in 24, and that much higher in 11. Only 10 of the lower ones were converged saddles that lead to the products, and those were at most 0.5 eV lower.", "As a test of the program alone, VASP made r²SCAN+rVV10 single points on the same structures for 1099 steps of smaller fragments without spin. Its barriers differed from our DFT code's by a mean 0.004 eV (0.6% of their mean size), and by at most 0.03."], "outcome": "The top is a saddle that was converged on DFT's forces, with a negative curvature along its mode. DFT relaxations from its two sides gave the structures before and after it. Those could stop at 0.05 eV/Å, so either may be a shelf and no true minimum.", "top_above_the_reactants_eV": {"rev-vdW-DF2": 0.15, "r²SCAN+rVV10": 0.09, "optB88-vdW": 0.17, "RPBE": 0.19, "range": "0.10 eV, 67% of their mean size (0.08 eV without RPBE)"}, "top_above_the_free_molecule_eV": {"rev-vdW-DF2": -1.92, "r²SCAN+rVV10": -2.01, "optB88-vdW": -1.97, "RPBE": 0.48, "range": "2.49 eV, 156% of their mean size (0.09 eV without RPBE)", "signs": "differ, but only by RPBE's"}, "reaction_energy_eV": {"rev-vdW-DF2": -0.66, "r²SCAN+rVV10": -0.72, "optB88-vdW": -0.61, "RPBE": -0.16, "range": "0.56 eV, 104% of their mean size (0.11 eV without RPBE)", "signs": "agree"}, "rates": {"about": "By transition-state theory, at kT/h over the highest in free energy of the top and the two sides, with no tunnelling, diffusion or count of equivalent paths. Where two fragments meet, a constant is per site, and is to be multiplied by both coverages. The adsorbate's atoms vibrate harmonically on a rigid slab, with imaginary modes and those under 50 cm⁻¹ raised to that, which understates the entropy of what is loosely bound.", "°C": [200, 300, 400], "forward": {"rev-vdW-DF2_zero_point_change_to_the_top_eV": -0.12, "rev-vdW-DF2_prefactor_over_the_top_at_300_°C_per_s": "1.3e+12", "log10_rate_constant_per_s": {"rev-vdW-DF2": [11.7, 11.8, 11.9], "r²SCAN+rVV10": [12.4, 12.4, 12.4], "optB88-vdW": [11.6, 11.7, 11.8], "RPBE": [11.4, 11.5, 11.7], "range": [1.0, 0.9, 0.7], "range_without_RPBE": [0.8, 0.7, 0.6]}}, "backward": {"rev-vdW-DF2_zero_point_change_to_the_top_eV": -0.05, "rev-vdW-DF2_prefactor_over_the_top_at_300_°C_per_s": "3.8e+13", "log10_rate_constant_per_s": {"rev-vdW-DF2": [5.4, 6.9, 7.9], "r²SCAN+rVV10": [5.4, 6.9, 7.9], "optB88-vdW": [5.7, 7.2, 8.2], "RPBE": [10.3, 11.0, 11.4], "range": [4.9, 4.1, 3.5], "range_without_RPBE": [0.3, 0.3, 0.3]}}, "from_the_gas": {"about": "Of an ideal gas that is trapped at every collision, and then either leaves or takes this step, on 15 sites a nm².", "collisions_per_site_and_s_at_10_Pa": [5200.0, 4700.0, 4300.0], "log10_chance_per_collision": {"rev-vdW-DF2": [0.0, 0.0, 0.0], "r²SCAN+rVV10": [0.0, 0.0, 0.0], "optB88-vdW": [0.0, 0.0, 0.0], "RPBE": [-12.1, -11.3, -10.6], "range": [12.1, 11.3, 10.6], "range_without_RPBE": [0.0, 0.0, 0.0]}}}, "in_rev-vdW-DF2": {"apart": {"Ti(N(CH3)2)3(Cp)*": "Ti to 1 Si and 1 Ti; N to 1 Ti; C to 1 Ti (×5)", "Ti(cyclo[CCHCHCHCH])(N(CH3)2)3*": "Ti to 1 Si and 2 Ti; N to 1 Ti (×2); C to 1 Ti (×5)", "H*": "H to 2 Ti"}, "along_the_path": {"before": {"eV_against_the_top_on_the_structures_mesh": -0.13, "parting_C35–H36_Å": 1.16, "bonded": "Ti to 1 Ti; N to 1 Ti; C to 1 Ti (×5)"}, "top": {"eV_against_the_top_on_the_structures_mesh": 0.0, "parting_C35–H36_Å": 1.55, "bonded": "Ti to 1 Ti; N to 1 Ti; C to 1 Ti (×5); H to 1 Si and 1 Ti"}, "after": {"eV_against_the_top_on_the_structures_mesh": -0.11, "parting_C35–H36_Å": 2.31, "bonded": "Ti to 1 Ti; N to 1 Ti; C to 1 Ti (×5); H to 1 Si and 1 Ti"}}, "at_the_top": {"bonds_to_the_slab_Å": {"Ti1–Ti(s)": [3.35], "N24–Ti(s)": [2.17], "C29–Ti(s)": [2.4], "C31–Ti(s)": [2.43], "C33–Ti(s)": [2.36], "C35–Ti(s)": [2.35], "H36–Si(s)": [1.71], "H36–Ti(s)": [1.91], "C37–Ti(s)": [2.34]}, "own_bonds_Å": {"Ti1–N6": 1.93, "C2–N6": 1.45, "N6–C7": 1.46, "Ti1–N15": 1.89, "C11–N15": 1.46, "N15–C16": 1.45, "Ti1–N24": 2.1, "C20–N24": 1.48, "N24–C25": 1.49, "C29–C31": 1.42, "C31–C33": 1.42, "Ti1–C35": 2.2, "C33–C35": 1.46, "C29–C37": 1.42, "C35–C37": 1.45}, "bader_charge_e": -0.81, "bader_charges_e": {"Ti1": 1.88, "C2": 0.35, "N6": -1.07, "C7": 0.34, "C11": 0.3, "N15": -1.12, "C16": 0.33, "C20": 0.28, "N24": -1.19, "C25": 0.27, "C29": -0.14, "C31": -0.14, "C33": -0.17, "C35": -0.46, "C37": -0.17}, "work_function_eV": {"clean": 4.37, "with_it": 3.54}, "d_band_centre_of_the_bonded_atoms_when_clean_eV": 0.95, "largest_move_of_a_slab_atom_Å": 0.4, "wavenumbers_cm-1": "489i 42 58 64 76 87 99 109 125 131 137 154 161 179 188 194 199 205 211 227 235 245 249 265 274 296 319 328 335 354 359 363 421 449 484 551 574 579 625 754 783 805 820 824 838 867 872 921 943 1001 1002 1024 1031 1033 1045 1048 1055 1059 1069 1095 1097 1102 1114 1125 1128 1143 1186 1209 1223 1232 1267 1351 1372 1377 1382 1385 1393 1396 1400 1402 1408 1413 1420 1425 1428 1429 1434 1437 1440 1445 1449 1454 2856 2865 2870 2872 2877 2895 2896 2900 2908 2918 2932 2952 2995 2997 3006 3025 3039 3046 3107 3122 3129 3139", "structure_Å": "Ti1 0.00 0.00 2.77; C2 0.43 0.19 5.76; H3 0.03 0.96 6.44; H4 0.53 -0.74 6.35; H5 1.42 0.50 5.42; N6 -0.47 0.00 4.63; C7 -1.80 -0.35 5.11; H8 -2.19 0.42 5.81; H9 -2.52 -0.46 4.30; H10 -1.78 -1.31 5.66; C11 2.29 -1.40 3.50; H12 1.42 -2.06 3.67; H13 2.82 -1.29 4.47; H14 2.97 -1.90 2.78; N15 1.87 -0.09 3.01; C16 2.95 0.87 3.06; H17 3.83 0.50 2.50; H18 3.28 1.04 4.11; H19 2.67 1.83 2.62; C20 -2.20 1.98 2.86; H21 -2.84 1.12 2.59; H22 -2.13 2.05 3.95; H23 -2.71 2.89 2.48; N24 -0.85 1.85 2.26; C25 -0.03 2.93 2.87; H26 0.98 2.96 2.44; H27 0.05 2.78 3.97; H28 -0.50 3.91 2.70; C29 -1.47 -4.20 2.36; H30 -1.33 -5.28 2.41; C31 -2.72 -3.52 2.36; H32 -3.70 -3.99 2.47; C33 -2.46 -2.13 2.32; H34 -3.23 -1.36 2.32; C35 -1.03 -1.89 2.34; H36 -0.92 -1.26 0.92; C37 -0.45 -3.23 2.35; H38 0.61 -3.46 2.38; Ti(s) -0.72 1.89 0.10; Ti(s) -1.56 -2.95 0.31; Si(s) -0.55 -0.61 -0.61"}}, "notes": ["Ti(N(CH3)2)3(Cp)* is taken as it lands from the gas, with no full bond from its Ti to the slab. A form with one may be much lower, and may be the one in which it lands on another face.", "Whatever has over nine atoms other than H is in a wider cell than the rest. Each energy is taken against its own cell's clean slab.", "In RPBE the reactant lies above the free molecule at this structure, so that method's rates here mean little."], "doubts": ["Some of these results are doubtful; see the notes after them."], "notes_on_the_results": {"doubts": ["Ti(N(CH3)2)3(Cp)* has a ring that lies on the slab, and holds its Ti by only one carbon, so it's well on the way to splitting.", "Ti(cyclo[CCHCHCHCH])(N(CH3)2)3* has a ring that lies on the slab, and holds its Ti by only one carbon, so it's well on the way to splitting."]}, "run_times": ["a search for a fragment's poses with the learned potential PET-MAD (158 atoms): 2,638 s on 16 vCPUs (Intel Xeon).", "a search for a step's saddles with the learned potential PET-MAD (158 atoms): 1,451 s on 16 vCPUs (AMD EPYC).", "rev-vdW-DF2 search for a saddle and its ends in our DFT code, with the learned potential PET-MAD choosing the steps, 2 runs (158 atoms): 1,139 to 1,341 s each on 16 vCPUs (Intel Xeon).", "rev-vdW-DF2 relaxation of a slab in our DFT code (120 atoms): 102 s on 16 vCPUs (AMD EPYC).", "rev-vdW-DF2 single point on a slab in our DFT code, with a search for lower electronic states, 3 runs (120 to 158 atoms): 76 to 673 s each on 16 vCPUs (AMD EPYC, Intel Xeon).", "r²SCAN+rVV10 single point on a slab in our DFT code, with a search for lower electronic states, 2 runs (120 to 158 atoms): 217 to 468 s each on 16 vCPUs (AMD EPYC).", "optB88-vdW single point on a slab in our DFT code, with a search for lower electronic states, 2 runs (120 to 158 atoms): 106 to 125 s each on 16 vCPUs (AMD EPYC).", "RPBE single point on a slab in our DFT code, with a search for lower electronic states, 2 runs (120 to 158 atoms): 142 to 221 s each on 16 vCPUs (Intel Xeon).", "searches for saddles and their ends with a learned potential, and not DFT (158 atoms): 28 s on one shared H100.", "rev-vdW-DF2 force constants of an adsorbate by finite differences in our DFT code, 7 runs (158 atoms): 1,160 to 2,295 s each on 16 vCPUs (AMD EPYC, Intel Xeon)."]}